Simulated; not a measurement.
{"formula": "Ni6SnGe", "space_group": "P4/mmm", "property": "optical response and colour of a metal", "method": {"name": "r²SCAN", "program": "dft", "known_error": "In our tests on 21 metals, its reflectance near 633 nm missed the measured one by 4 percentage points in the median, but by 19 to 28 in copper, TiN and AuAl₂, and in an earlier test by 38 in VN."}, "notes": ["The spectrum is that of independent particles, without local fields or spin–orbit coupling. The free electrons' damping isn't calculated, but taken as 0.1 eV. The transitions between bands are smeared by 0.1 eV, and their lifetimes, which would smooth peaks and dips, are left out.", "A reflectance is a flat surface's at normal incidence, and the colour is that of its mirror reflection in daylight. They and ε are means over polarisations. The film is free-standing and has that mean ε, and the sunlight is AM1.5G. The sphere is far smaller than the wavelength, and a value for a range is a mean over photon energy.", "These are the figures of the magnetic order that is given, and can change much with that order. The plasma energy and colour can be far off if the moments are false.", "The lowest plasmon is taken as the first energy at which ε₁ rises through zero with an ε₂ under 2, or under 5 if that zero is sharp. The strongest peak of energy loss can lie far higher. Over 8 eV ε₁ often grazes zero, so the plasmon can be many eV wide, and another zero could have counted. Its energy hasn't been tested against measurement."], "caution": "The crystal's structure or ground state is in some doubt; see the notes after the results.", "values": {"unscreened_plasma_energy_of_free_electrons_eV": 1.96, "polarisation_of_plasmon_and_onset": "none, as they are those of the mean ε", "lowest_plasmon_eV": 17.41, "interband_onset_eV": null, "reflectance_percent": {"450 nm": 54, "550 nm": 67, "633 nm": 71, "650 nm": 72}, "permittivity_at_633_nm": {"ε1": -16, "ε2": 23}, "interband_ε2": {"0.5 eV": 37, "0.75 eV": 66, "1 eV": 87, "1.25 eV": 67, "1.5 eV": 49, "2 eV": 21, "3 eV": 8.9, "5 eV": 8.8}, "plasmonic_quality_−ε1/ε2_at_633_nm": 0.7, "colour_CIELAB": {"L*": 85, "a*": -1, "b*": 11, "C*": 11}, "sunlight_absorbed_by_an_opaque_piece_percent": 33, "daylight_through_a_10_nm_film_percent": 24, "width_of_hyperbolic_range_eV": 0.0, "absorption_of_a_small_sphere_in_water_um2_per_um3": {"400 to 700 nm": 20, "700 to 1350 nm": 2.5}, "mean_interband_ε2_from_800_to_2500_nm": 66}, "structure": {"cell": {"a": 3.621, "c": 7.19}, "sites": [["Ni", "1a", 0, 0, 0], ["Ni", "1b", 0, 0, 0.5], ["Ni", "4i", 0, 0.5, 0.2636], ["Sn", "1c", 0.5, 0.5, 0], ["Ge", "1d", 0.5, 0.5, 0.5]], "relaxed_in": "r²SCAN", "starting_structure": "a calculated one from the Alexandria database"}, "ground_state": {"method": "r²SCAN", "program": "dft", "energy_above_hull_meV_per_atom": 9, "magnetic_order": "ferromagnetic", "kind_of_order_is_decided_in_this_method": false}, "notes_on_the_results": {"notes": ["The free electrons' plasma energy is 1.96 eV (1.9 across c and 2.0 along c). The mean ε₁ first rises through zero at 0.20 eV, but with an ε₂ of 55 that is too damped to count as a plasmon. The lowest zero that is sharp, or has little loss, is the plasmon at 17.41 eV.", "Up to 8 eV, the mean ε₂ of the transitions between bands has local peaks of 89 at 1.0 eV, 10 at 4.1 eV and 9.5 at 4.8 eV. It is already over 1 at 0.3 eV, the lowest energy that is looked at, so no onset is given. A clear window, in which it stays under 1 just above the plasmon, is looked for only where the plasmon lies under 5 eV.", "Between 0.5 and 5 eV, a small sphere of it in water absorbs with its most prominent peak at 4.44 eV, where its cross-section for each volume is 49 μm² per μm³ and ε is 0.42 + 7.5i. The sphere's plasmon needs ε₁ near −3.5 and a small ε₂.", "From 4.19 eV to 4.36 eV, ε₁ is negative for one polarisation and positive for another, and that is the widest of several such stretches. But to count as hyperbolic it has to be larger in size than ε₂ in both, and no such range is 0.05 eV wide. Within that stretch it comes nearest at 4.22 eV, where ε is 0.14 + 9.3i across c and −0.15 + 9.2i along c.", "The remaining notes are on the crystal's structure and ground state.", "The magnetic order is undecided, since the lowest states are too close to rank with confidence. DFT often gives a metal weak moments that the real one lacks, so this one's may not be real."]}, "run_times": {"this_property": ["r²SCAN single point with independent-particle optics (8 atoms, 968 k-points, 484-point k-mesh for the optics, 131 bands, k·p interpolation between the k-points, spin-polarised): 4.2 min on 4 vCPUs (AMD EPYC)."]}}